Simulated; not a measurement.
{"formula": "LaNi4Si", "space_group": "Cmmm", "property": "Bader charges", "method": {"name": "r²SCAN, with Bader's analysis of the density", "program": "our DFT code", "known_error": "In our tests on over 100 crystals, our DFT code's and VASP's mean charges of an element differed by 0.01 e in the median, and by about 0.3 e at most, in perchlorates, where our DFT code's match a calculation with all the electrons."}, "notes": ["A Bader charge is not an oxidation state: in a salt it's usually smaller, and in an alloy it also counts how the atoms share the space.", "Our own script averages the atoms' charges, and gives any maximum of the density on a bond between two like atoms of a non-metal or metalloid to those atoms.", "Electrons between the atoms, as in an electride, count as an atom's unless the density has a maximum there."], "values": {"mean_charges_e": {"La": 1.44, "Ni": -0.36, "Si": -0.01}, "mean_basin_volumes_Å3": {"La": 19.0, "Ni": 13.0, "Si": 13.8}}, "structure": {"cell": {"a": 5.214, "b": 8.218, "c": 3.957}, "sites": [["La", "2a", 0, 0, 0], ["Ni", "4f", 0.25, 0.25, 0.5], ["Ni", "4i", 0, 0.342, 0], ["Si", "2c", 0.5, 0, 0.5]], "relaxed_in": "r²SCAN", "starting_structure": "a calculated one from the Materials Project"}, "ground_state": {"method": "r²SCAN", "program": "our DFT code", "energy_above_hull_meV_per_atom": 0, "magnetic_order": "none"}, "run_times": {"this_property": ["Our DFT code, r²SCAN single point with Bader charges (6 atoms, 1,100 k-points): 21 s on 4 vCPUs (AMD EPYC)."]}}